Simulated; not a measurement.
{"series": "Loss of OEt from Ti(OEt)3Z as a radical, in the gas", "what_changes": "the ligand Z, which stays", "about": "These values are gathered from the members' own records, and the series may have further members that aren't given here. A pair of members is compared in the methods that have both. The methods disagree on it if two put it in opposite orders, each by more than any stated margin, and it's otherwise too close to tell if one is within that margin. Signs are counted likewise. A percentage is null where the mean size is within the margin. Agreement between methods doesn't show that they're right.", "quantities": [{"quantity": "the reaction's enthalpy at 298 K, in kJ/mol", "methods_and_checks": ["Single points, in Gaussian bases, on PBE0-D3(BJ) structures, with shared vibrational and spin–orbit terms. CCSD(T) is in a triple-zeta basis, with MP2's correction to quadruple zeta. A member may never have been made. The check that follows covers only the members that are marked as within it. On 30 measured transition metals' bond enthalpies (nearly all to F, Cl or methyl, and none of them to Zr or Hf), ωB97M-V is off by a mean of 18 kJ/mol (4.8%), and passes the marks that were set beforehand."], "members": [{"member": "TiCp(OEt)3 (Z = Cp)", "note": "ωB97M-V's reaction energy is 37 kJ/mol below CCSD(T)'s 383 (both electronic), so the main value is unsure.", "ωB97M-V": 330.8, "PBE0-D3(BJ)": 330.9, "r²SCAN-D4": 355.7, "ωB97M(2)": 359.4, "CCSD(T)": 367.9}, {"member": "Ti(MeCp)(OEt)3 (Z = MeCp, methylcyclopentadienyl)", "note": "ωB97M-V's reaction energy is 36 kJ/mol below CCSD(T)'s 390 (both electronic), so the main value is unsure.", "ωB97M-V": 339.1, "PBE0-D3(BJ)": 336.5, "r²SCAN-D4": 362.4, "ωB97M(2)": 368.2, "CCSD(T)": 375.3}, {"member": "Ti(C5Me5)(OEt)3 (Z = C5Me5, pentamethylcyclopentadienyl)", "ωB97M-V": 346.5, "PBE0-D3(BJ)": 340.1, "r²SCAN-D4": 364.8, "ωB97M(2)": 374.6}, {"member": "Ti(OEt)4 (Z = OEt, ethoxo)", "note": "ωB97M-V's reaction energy is 30 kJ/mol below CCSD(T)'s 420 (both electronic), so the main value is unsure.", "ωB97M-V": 375.5, "PBE0-D3(BJ)": 374.8, "r²SCAN-D4": 395.2, "ωB97M(2)": 396.0, "CCSD(T)": 405.7}], "agreement": {"margin": 4.0, "all methods": {"on_each_member's_sign": {"agree": 4, "disagree": 0}, "on_each_pair's_order": {"agree": 5, "disagree": 0, "too_close_to_tell": 1}}, "PBE0-D3(BJ) against ωB97M-V": {"on_each_member's_sign": {"agree": 4, "disagree": 0}, "on_each_pair's_order": {"agree": 5, "disagree": 0, "too_close_to_tell": 1}, "mean_difference": -2.4, "mean_absolute_difference_as_percent_of_the_mean_size": 0.7, "mean_absolute_difference_in_changes_between_members_as_percent_of_their_mean_size": 15.1}, "r²SCAN-D4 against ωB97M-V": {"on_each_member's_sign": {"agree": 4, "disagree": 0}, "on_each_pair's_order": {"agree": 5, "disagree": 0, "too_close_to_tell": 1}, "mean_difference": 21.5, "mean_absolute_difference_as_percent_of_the_mean_size": 6.2, "mean_absolute_difference_in_changes_between_members_as_percent_of_their_mean_size": 16.5}, "ωB97M(2) against ωB97M-V": {"on_each_member's_sign": {"agree": 4, "disagree": 0}, "on_each_pair's_order": {"agree": 6, "disagree": 0}, "mean_difference": 26.6, "mean_absolute_difference_as_percent_of_the_mean_size": 7.6, "mean_absolute_difference_in_changes_between_members_as_percent_of_their_mean_size": 18.6}, "CCSD(T) against ωB97M-V": {"on_each_member's_sign": {"agree": 3, "disagree": 0}, "on_each_pair's_order": {"agree": 3, "disagree": 0}, "mean_difference": 34.5, "mean_absolute_difference_as_percent_of_the_mean_size": 9.9, "mean_absolute_difference_in_changes_between_members_as_percent_of_their_mean_size": 15.4}}}, {"quantity": "the length of the bond that breaks, in Å", "methods_and_checks": ["Relaxed in PBE0-D3(BJ), in the DFT code. On 33 measured gas-phase bond lengths, PBE0-D3(BJ) is off by a mean of 0.009 Å (0.5%), and passes the marks that were set beforehand."], "members": [{"member": "TiCp(OEt)3 (Z = Cp)", "PBE0-D3(BJ)": 1.808}, {"member": "Ti(MeCp)(OEt)3 (Z = MeCp, methylcyclopentadienyl)", "PBE0-D3(BJ)": 1.834}, {"member": "Ti(C5Me5)(OEt)3 (Z = C5Me5, pentamethylcyclopentadienyl)", "PBE0-D3(BJ)": 1.843}, {"member": "Ti(OEt)4 (Z = OEt, ethoxo)", "PBE0-D3(BJ)": 1.797}]}]}